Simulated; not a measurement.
{"formula": "Li8Rh4O11", "space_group": "P1", "property": "orbital make-up of the electronic states", "method": {"name": "r²SCAN, with Löwdin's projections of the states", "program": "our DFT code", "known_error": "In our tests on 61 crystals, our DFT code and VASP agreed within 0.05 eV on a centre and 1 point on a share nine times in ten, but another choice of orbitals often changes a share by 10 to 60% of itself, and typically moves a centre by 0.1 eV, or by 0.3 for an early metal's d and 0.7 for a metal's p."}, "notes": ["Our DFT code projects the states on free atoms' orbitals, made orthogonal by Löwdin's method, and our own script averages over energy, so counts and shares are approximate.", "A shell's centre is the mean energy of the middle 80% of its filled states, over all its element's atoms, and its marks are the means around their 10% and 90% points. Its count includes its share of the bonds, so a formally empty shell has one too.", "What a shell has below the lowest energy that is counted, as in the 2s bands of N, O and F, is left out, so its count can be short.", "Energies are from the Fermi level, and states are counted down to −12 eV. A shell may have gaps between its marks, so its centre is a mean and needn't be a level. Weight in a distant band can pull a mark far out, and the centre too.", "Densities of states are of both spins, and are converged to about 5%, except beside narrow peaks and in dips. Those at the Fermi level are averaged over about 0.1 eV, so beside a steep edge they take in its tail.", "The rest of the states lies in shells that aren't named, such as most elements' outer s, or in no orbital, as between the atoms. Most metals' empty p shells aren't projected on, so their neighbours' counts and shares take in part of that weight.", "The remaining notes are on the crystal's structure and ground state.", "Without a U, r²SCAN can turn an insulating oxide or halide with moments into a metal.", "r²SCAN can give a metal moments that are too large, or that the real one lacks, and can choose the wrong order."], "caution": "The crystal's structure or ground state is in some doubt; see the notes after the results.", "structure": {"cell": {"a": 4.987, "b": 5.067, "c": 8.867, "alpha": 72.86, "beta": 82.63, "gamma": 81.04}, "sites": [["Li", "1a", 0, 0, 0], ["Li", "1a", -0.0009, 0.703, 0.3138], ["Li", "1a", 0.2561, 0.4695, 0.0759], ["Li", "1a", 0.4913, 0.8701, 0.1422], ["Li", "1a", 0.4952, 0.54, 0.4751], ["Li", "1a", 0.5256, 0.1871, 0.8071], ["Li", "1a", 0.7406, 0.9539, 0.5561], ["Li", "1a", 0.9711, 0.3868, 0.618], ["Rh", "1a", 0.229, 0.7832, 0.7313], ["Rh", "1a", 0.2545, 0.1198, 0.3917], ["Rh", "1a", 0.7453, 0.2834, 0.2274], ["Rh", "1a", 0.7599, 0.6234, 0.8876], ["O", "1a", 0.1197, 0.0911, 0.1893], ["O", "1a", 0.1247, 0.7573, 0.5239], ["O", "1a", 0.3555, 0.1514, 0.5978], ["O", "1a", 0.37, 0.8284, 0.9247], ["O", "1a", 0.378, 0.4914, 0.2716], ["O", "1a", 0.5957, 0.5767, 0.6992], ["O", "1a", 0.6216, 0.9165, 0.3496], ["O", "1a", 0.6471, 0.2625, 0.0163], ["O", "1a", 0.8709, 0.6432, 0.095], ["O", "1a", 0.8792, 0.3182, 0.4255], ["O", "1a", 0.8771, 0.9907, 0.7711]], "relaxed_in": "r²SCAN", "starting_structure": "a calculated one from the Open Quantum Materials Database"}, "values": {"filled_shells": {"Rh 4d": {"electrons_per_atom": 7.2, "centre_eV": -3.26, "lower_mark_eV": -6.3, "upper_mark_eV": -0.5}, "O 2p": {"electrons_per_atom": 5.0, "centre_eV": -3.84, "lower_mark_eV": -6.2, "upper_mark_eV": -1.1}}, "states_at_the_fermi_level_per_eV_per_atom": 0.24, "mean_states_per_eV_per_atom_in_ranges_from_the_fermi_level": {"−1.5 to 0 eV": 0.54, "−0.3 to 0 eV": 0.29, "0 to 0.3 eV": 0.17, "0 to 1.5 eV": 0.15}, "shares_at_the_fermi_level_percent": {"Rh 4d": 58, "O 2p": 38, "the rest": 3}, "states_at_the_fermi_level_per_eV_per_atom_of_its_element": {"Rh 4d": 0.81, "O 2p": 0.19}}, "ground_state": {"method": "r²SCAN", "program": "our DFT code", "energy_above_hull_meV_per_atom": 51, "magnetic_order": "ferromagnetic", "kind_of_order_is_decided_in_this_method": false}, "notes_on_the_results": {"notes": ["Within 1.5 eV of the Fermi level the density of states, per eV and atom and averaged over about 0.1 eV, is highest (0.85) at −0.45 eV. It stays above half of that from −1.18 to −0.23 eV. Unaveraged, it is under 0.002, as in a gap or a very light band, from about +0.78 to +1.33 eV.", "The remaining notes are on the crystal's structure and ground state.", "The magnetic order is undecided, since the lowest states are too close to rank with confidence.", "The ground state leaves out spin–orbit coupling, which is strong on Rh, and can change or remove the moments, and with them the order and any gap."]}, "run_times": {"this_property": ["Our DFT code, r²SCAN single point with density of states (23 atoms, 280 k-points, 1,568-point k-mesh for the density of states, spin-polarised): 20 min on 16 vCPUs (Intel Xeon)."]}}